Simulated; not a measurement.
{"series": "Ions by the loss of F from SiFₙBr, in the gas", "what_changes": "the number of F ligands, n", "about": "These values are gathered from the members' own records, and the series may have further members that aren't given here. A pair of members is compared in the methods that have both. The methods disagree on it if two put it in opposite orders, each by more than any stated margin, and it's otherwise too close to tell if one is within that margin. Signs are counted likewise. A percentage is null where the mean size is within the margin. Agreement between methods doesn't show that they're right.", "quantities": [{"quantity": "the threshold at 0 K of dissociative attachment, with the electron on what is lost, in eV", "methods_and_checks": ["A threshold is the least energy that an electron has to bring for the parts at rest, with no barrier or resonance calculated, and a negative one means that the step gives out energy. Single points in PySCF, in a triple-zeta basis with diffuse functions (quadruple zeta for CCSD(T)), on ωB97X-D3(BJ) structures, with a shared spin–orbit shift and, unless the value is vertical, zero-point energy. A member may never have been made. Each ion has the lowest form that any start reached. Other isomers weren't searched for, and may lie lower. Thresholds of attachment aren't checked against measurements."], "members": [{"member": "e⁻ + SiFBr → SiBr + F⁻", "ωB97M-V": 3.0, "PBE0-D3(BJ)": 2.83, "r²SCAN-D4": 2.88, "B2GP-PLYP-D3(BJ)": 2.84, "CCSD(T)": 2.91}, {"member": "e⁻ + SiF2Br → SiFBr + F⁻", "ωB97M-V": 1.09, "PBE0-D3(BJ)": 1.38, "r²SCAN-D4": 1.57, "B2GP-PLYP-D3(BJ)": 1.26, "CCSD(T)": 1.25}, {"member": "e⁻ + SiF3Br → SiF2Br + F⁻", "ωB97M-V": 3.5, "PBE0-D3(BJ)": 3.32, "r²SCAN-D4": 3.36, "B2GP-PLYP-D3(BJ)": 3.4, "CCSD(T)": 3.55}], "agreement": {"margin": 0.05, "all methods": {"on_each_member's_sign": {"agree": 3, "disagree": 0}, "on_each_pair's_order": {"agree": 3, "disagree": 0}}, "PBE0-D3(BJ) against ωB97M-V": {"on_each_member's_sign": {"agree": 3, "disagree": 0}, "on_each_pair's_order": {"agree": 3, "disagree": 0}, "mean_difference": -0.02, "mean_absolute_difference_as_percent_of_the_mean_size": 8.4, "mean_absolute_difference_in_changes_between_members_as_percent_of_their_mean_size": 19.5}, "r²SCAN-D4 against ωB97M-V": {"on_each_member's_sign": {"agree": 3, "disagree": 0}, "on_each_pair's_order": {"agree": 3, "disagree": 0}, "mean_difference": 0.0733, "mean_absolute_difference_as_percent_of_the_mean_size": 9.7, "mean_absolute_difference_in_changes_between_members_as_percent_of_their_mean_size": 25.7}, "B2GP-PLYP-D3(BJ) against ωB97M-V": {"on_each_member's_sign": {"agree": 3, "disagree": 0}, "on_each_pair's_order": {"agree": 3, "disagree": 0}, "mean_difference": -0.03, "mean_absolute_difference_as_percent_of_the_mean_size": 5.7, "mean_absolute_difference_in_changes_between_members_as_percent_of_their_mean_size": 13.7}, "CCSD(T) against ωB97M-V": {"on_each_member's_sign": {"agree": 3, "disagree": 0}, "on_each_pair's_order": {"agree": 3, "disagree": 0}, "mean_difference": 0.04, "mean_absolute_difference_as_percent_of_the_mean_size": 4.0, "mean_absolute_difference_in_changes_between_members_as_percent_of_their_mean_size": 10.4}}}, {"quantity": "the threshold at 0 K of dissociative ionisation, in eV", "methods_and_checks": ["A threshold is the least energy that an electron has to bring for the parts at rest, with no barrier or resonance calculated, and a negative one means that the step gives out energy. Single points in PySCF, in a triple-zeta basis with diffuse functions (quadruple zeta for CCSD(T)), on ωB97X-D3(BJ) structures, with a shared spin–orbit shift and, unless the value is vertical, zero-point energy. A member may never have been made. Each ion has the lowest form that any start reached. Other isomers weren't searched for, and may lie lower. The check that follows covers only the members that are marked as within it. On 16 measured thresholds of dissociative ionisation (of halomethanes, three hydrides and three carbonyls), ωB97M-V is off by a mean of 0.25 eV (2.1%), which passes the limit of 3% that was set beforehand, as do its trends."], "members": [{"member": "e⁻ + SiFBr → SiBr⁺ + F + 2 e⁻", "ωB97M-V": 13.44, "PBE0-D3(BJ)": 13.45, "r²SCAN-D4": 13.6, "B2GP-PLYP-D3(BJ)": 13.43, "CCSD(T)": 13.52}, {"member": "e⁻ + SiF2Br → SiFBr⁺ + F + 2 e⁻", "ωB97M-V": 14.3, "PBE0-D3(BJ)": 14.32, "r²SCAN-D4": 14.45, "B2GP-PLYP-D3(BJ)": 14.36, "CCSD(T)": 14.47}, {"member": "e⁻ + SiF3Br → SiF2Br⁺ + F + 2 e⁻", "ωB97M-V": 15.13, "PBE0-D3(BJ)": 15.04, "r²SCAN-D4": 15.17, "B2GP-PLYP-D3(BJ)": 15.12, "CCSD(T)": 15.25}], "agreement": {"margin": 0.05, "all methods": {"on_each_member's_sign": {"agree": 3, "disagree": 0}, "on_each_pair's_order": {"agree": 3, "disagree": 0}}, "PBE0-D3(BJ) against ωB97M-V": {"on_each_member's_sign": {"agree": 3, "disagree": 0}, "on_each_pair's_order": {"agree": 3, "disagree": 0}, "mean_difference": -0.02, "mean_absolute_difference_as_percent_of_the_mean_size": 0.3, "mean_absolute_difference_in_changes_between_members_as_percent_of_their_mean_size": 6.5}, "r²SCAN-D4 against ωB97M-V": {"on_each_member's_sign": {"agree": 3, "disagree": 0}, "on_each_pair's_order": {"agree": 3, "disagree": 0}, "mean_difference": 0.117, "mean_absolute_difference_as_percent_of_the_mean_size": 0.8, "mean_absolute_difference_in_changes_between_members_as_percent_of_their_mean_size": 7.1}, "B2GP-PLYP-D3(BJ) against ωB97M-V": {"on_each_member's_sign": {"agree": 3, "disagree": 0}, "on_each_pair's_order": {"agree": 3, "disagree": 0}, "mean_difference": 0.0133, "mean_absolute_difference_as_percent_of_the_mean_size": 0.2, "mean_absolute_difference_in_changes_between_members_as_percent_of_their_mean_size": 4.1}, "CCSD(T) against ωB97M-V": {"on_each_member's_sign": {"agree": 3, "disagree": 0}, "on_each_pair's_order": {"agree": 3, "disagree": 0}, "mean_difference": 0.123, "mean_absolute_difference_as_percent_of_the_mean_size": 0.9, "mean_absolute_difference_in_changes_between_members_as_percent_of_their_mean_size": 5.3}}}, {"quantity": "the threshold at 0 K of dissociative attachment, with the electron on what remains, in eV", "methods_and_checks": ["A threshold is the least energy that an electron has to bring for the parts at rest, with no barrier or resonance calculated, and a negative one means that the step gives out energy. Single points in PySCF, in a triple-zeta basis with diffuse functions (quadruple zeta for CCSD(T)), on ωB97X-D3(BJ) structures, with a shared spin–orbit shift and, unless the value is vertical, zero-point energy. A member may never have been made. Each ion has the lowest form that any start reached. Other isomers weren't searched for, and may lie lower. Thresholds of attachment aren't checked against measurements."], "members": [{"member": "e⁻ + SiFBr → SiBr⁻ + F", "ωB97M-V": 5.1, "PBE0-D3(BJ)": 4.64, "r²SCAN-D4": 4.7, "B2GP-PLYP-D3(BJ)": 4.91, "CCSD(T)": 4.9}, {"member": "e⁻ + SiF2Br → SiFBr⁻ + F", "ωB97M-V": 3.59, "PBE0-D3(BJ)": 3.54, "r²SCAN-D4": 3.76, "B2GP-PLYP-D3(BJ)": 3.7, "CCSD(T)": 3.68}, {"member": "e⁻ + SiF3Br → SiF2Br⁻ + F", "ωB97M-V": 3.95, "PBE0-D3(BJ)": 3.91, "r²SCAN-D4": 4.12, "B2GP-PLYP-D3(BJ)": 4.07, "CCSD(T)": 4.14}], "agreement": {"margin": 0.05, "all methods": {"on_each_member's_sign": {"agree": 3, "disagree": 0}, "on_each_pair's_order": {"agree": 3, "disagree": 0}}, "PBE0-D3(BJ) against ωB97M-V": {"on_each_member's_sign": {"agree": 3, "disagree": 0}, "on_each_pair's_order": {"agree": 3, "disagree": 0}, "mean_difference": -0.183, "mean_absolute_difference_as_percent_of_the_mean_size": 4.4, "mean_absolute_difference_in_changes_between_members_as_percent_of_their_mean_size": 27.8}, "r²SCAN-D4 against ωB97M-V": {"on_each_member's_sign": {"agree": 3, "disagree": 0}, "on_each_pair's_order": {"agree": 3, "disagree": 0}, "mean_difference": -0.02, "mean_absolute_difference_as_percent_of_the_mean_size": 5.9, "mean_absolute_difference_in_changes_between_members_as_percent_of_their_mean_size": 37.7}, "B2GP-PLYP-D3(BJ) against ωB97M-V": {"on_each_member's_sign": {"agree": 3, "disagree": 0}, "on_each_pair's_order": {"agree": 3, "disagree": 0}, "mean_difference": 0.0133, "mean_absolute_difference_as_percent_of_the_mean_size": 3.3, "mean_absolute_difference_in_changes_between_members_as_percent_of_their_mean_size": 20.5}, "CCSD(T) against ωB97M-V": {"on_each_member's_sign": {"agree": 3, "disagree": 0}, "on_each_pair's_order": {"agree": 3, "disagree": 0}, "mean_difference": 0.0267, "mean_absolute_difference_as_percent_of_the_mean_size": 3.8, "mean_absolute_difference_in_changes_between_members_as_percent_of_their_mean_size": 25.8}}}]}